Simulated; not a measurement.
{"formula": "CaPtCuGe2", "space_group": "I-4m2", "property": "plasma frequency and Fermi velocity", "method": {"name": "r²SCAN", "program": "The DFT code and BoltzTraP2 26.3.1", "known_error": "In our tests on 28 metals, its plasma frequencies missed the measured ones by 13% in the median and were mostly too high, most of all in the magnets Fe and FeSn, at 1.7 and 2.6 times the measured."}, "notes": ["BoltzTraP2 interpolated the bands from 210 irreducible k-points. The sums over the Fermi surface are at 300 K, without spin–orbit coupling. The plasma frequency is Drude's, unscreened. All electrons are taken to have one mean free path λ, which isn't calculated. Correlations that make electrons heavier are left out."], "values": {"plasma_frequency_eV": 5.53, "rms_fermi_velocity_1e5_m_per_s": 6.98, "resistivity_times_mean_free_path_1e-16_ohm_m2": 11.9, "lowest_plasma_frequency_eV": 5.32, "highest_plasma_frequency_eV": 5.92, "resistivity_times_mean_free_path_along_best_axis_1e-16_ohm_m2": 11.7, "resistivity_times_mean_free_path_along_worst_axis_1e-16_ohm_m2": 12.0}, "structure": {"cell": {"a": 4.22, "c": 10.183}, "sites": [["Ca", "2a", 0, 0, 0], ["Pt", "2c", 0, 0.5, 0.25], ["Cu", "2d", 0, 0.5, 0.75], ["Ge", "4e", 0, 0, 0.3769]], "relaxed_in": "r²SCAN", "starting_structure": "a calculated one from the Alexandria database"}, "ground_state": {"method": "r²SCAN", "program": "dft", "energy_above_hull_meV_per_atom": 27, "magnetic_order": "none"}, "notes_on_the_results": {"notes": ["The plasma frequency is 5.32 eV in the ab plane and 5.92 along c, with a root mean square of 5.53. On their own k-mesh, these sums have 0.44 states per eV and atom at the Fermi level.", "The resistivity times λ is 12.0 × 10⁻¹⁶ Ω m² in the ab plane and 11.7 along c, with a harmonic mean of 11.9."]}, "run_times": {"this_property": ["r²SCAN single point with band energies, 3 runs (5 atoms, 512 k-points): from 14 s (bands at 89 k-points) to 38 s (bands at 320 k-points) on 4 vCPUs (AMD EPYC), summing to 73 s.", "BoltzTraP2, band interpolation and Boltzmann transport, 2 runs (5 atoms, 4 bands): 10 s (89 irreducible k-points) and 10 s (210 irreducible k-points) on 4 vCPUs (AMD EPYC).", "Together these used 6.2 vCPU-minutes."]}}